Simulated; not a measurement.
{"formula": "NiPtBi4", "space_group": "P2_1/c", "property": "Bader charges", "method": {"name": "r²SCAN+rVV10, with Bader's analysis of the density", "program": "our DFT code", "known_error": "In our tests on over 100 crystals, our DFT code's and VASP's mean charges of an element differed by 0.01 e in the median, and by about 0.3 e at most, in perchlorates, where our DFT code's match a calculation with all the electrons."}, "notes": ["Sites are numbered by element in the order of the structure's list, and are given only where an element's atoms differ by 0.05 e or more.", "A Bader charge is not an oxidation state: in a salt it's usually smaller, and in an alloy it also counts how the atoms share the space.", "Our own script averages the atoms' charges, and gives any maximum of the density on a bond between two like atoms of a non-metal or metalloid to those atoms.", "Electrons between the atoms, as in an electride, count as an atom's unless the density has a maximum there.", "The values leave out spin–orbit coupling."], "values": {"mean_charges_e": {"Ni": -0.24, "Pt": -0.85, "Bi": 0.27}, "charges_of_unlike_sites_e": {"Bi1": 0.22, "Bi2": 0.33}, "mean_basin_volumes_Å3": {"Ni": 15.2, "Pt": 23.7, "Bi": 26.5}}, "structure": {"cell": {"a": 6.623, "b": 6.619, "c": 6.617, "beta": 90.59}, "sites": [["Ni", "2a", 0, 0, 0], ["Pt", "2d", 0.5, 0, 0.5], ["Bi", "4e", 0.1251, 0.137, 0.6382], ["Bi", "4e", 0.3591, 0.6265, 0.6252]], "relaxed_in": "r²SCAN+rVV10", "starting_structure": "a calculated one from the Alexandria database"}, "ground_state": {"method": "r²SCAN+rVV10", "program": "our DFT code", "energy_above_hull_meV_per_atom": 27, "magnetic_order": "none"}, "run_times": {"this_property": ["Our DFT code, r²SCAN+rVV10 single point with Bader charges (12 atoms, 320 k-points): 28 s on 16 vCPUs (AMD EPYC)."]}}